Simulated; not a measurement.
{"formula": "SnO(SO4)", "space_group": "C2/c", "property": "Seebeck coefficient against doping and temperature", "of": {"carriers": "holes"}, "method": {"name": "Boltzmann equation at a constant relaxation time, on HSE06's bands with spin–orbit coupling, as our own script fitted them to its levels and r²SCAN's", "program": "The DFT code and BoltzTraP2 26.3.1", "known_error": "In our only tests with gaps over 1 eV in r²SCAN, on three oxides and TiCoSb, whose gaps reach 2.2 eV, it fell short of all 14 measured coefficients, typically by a third."}, "notes": ["BoltzTraP2 interpolated the bands from 146 k-points that symmetry leaves distinct, and misses further points near the edges by about 1 meV.", "Each mass is that of one parabolic band with as many holes and the same conductivity or Seebeck coefficient.", "While one sign of carrier conducts, the coefficient depends on how the relaxation time changes with energy, and not on its length. The second set of values has scattering in proportion to the density of states, which in doped crystals missed measurements by more, nearly always falling short, and sometimes had the wrong sign.", "Doping only moves the Fermi level in the static crystal's bands, which is crude at 10²¹ per cm³. Phonon drag and polarons are left out, and whether the crystal can be so doped or so heated isn't calculated.", "The remaining notes are on the crystal's structure and ground state.", "The gap in r²SCAN is typically 20 to 30% too narrow, by our tests."], "caution": "Some of these results are doubtful; see the notes after them.", "values": {"net_doping_per_cm3": [1e+18, 1e+19, 1e+20, 1e+21], "seebeck_coefficient_microvolt_per_K": {"300 K": [781, 582, 384, 185], "600 K": [814, 616, 417, 215], "900 K": [835, 636, 438, 237]}, "seebeck_coefficient_with_scattering_by_density_of_states_microvolt_per_K": {"300 K": [773, 574, 377, 187], "600 K": [815, 616, 418, 216], "900 K": [832, 634, 435, 233]}, "seebeck_coefficient_by_axis_microvolt_per_K": {"best conducting": {"300 K": [788, 590, 392, 193], "600 K": [816, 618, 419, 216], "900 K": [830, 631, 432, 230]}, "second": {"300 K": [759, 560, 362, 160], "600 K": [799, 600, 402, 201], "900 K": [836, 638, 439, 242]}, "third": {"300 K": [770, 571, 373, 176], "600 K": [859, 661, 464, 272], "900 K": [937, 739, 541, 348]}}, "conductivity_over_relaxation_time_1e18_per_ohm_m_s": {"300 K": [0.0041, 0.041, 0.41, 4.0], "600 K": [0.0033, 0.033, 0.33, 3.1], "900 K": [0.0026, 0.026, 0.25, 2.4]}, "conductivity_over_relaxation_time_by_axis_1e18_per_ohm_m_s": {"best conducting": {"300 K": [0.0092, 0.092, 0.92, 9.1], "600 K": [0.0077, 0.077, 0.76, 7.4], "900 K": [0.0059, 0.059, 0.59, 5.6]}, "second": {"300 K": [0.0029, 0.029, 0.29, 2.6], "600 K": [0.002, 0.02, 0.19, 1.8], "900 K": [0.0015, 0.015, 0.15, 1.4]}, "third": {"300 K": [0.0003, 0.003, 0.03, 0.28], "600 K": [0.00025, 0.0025, 0.025, 0.25], "900 K": [0.00028, 0.0028, 0.028, 0.29]}}, "fermi_level_below_the_valence_band_top_eV": {"300 K": [-0.18, -0.12, -0.06, 0.01], "600 K": [-0.4, -0.29, -0.17, -0.04], "900 K": [-0.64, -0.46, -0.28, -0.1]}, "conductivity_mass_in_electron_masses": {"300 K": [6.8, 6.8, 6.8, 7.1], "600 K": [8.6, 8.6, 8.6, 9.0], "900 K": [11, 11, 11, 12]}, "seebeck_mass_in_electron_masses": {"300 K": [9.3, 9.3, 9.2, 8.5], "600 K": [6.0, 6.0, 5.9, 5.5], "900 K": [4.7, 4.7, 4.7, 4.4]}, "highest_power_factor_over_relaxation_time_1e10_W_per_m_K2_s": {"300 K": 14, "600 K": 14, "900 K": 14}, "doping_at_that_power_factor_per_cm3": {"300 K": 1e+21, "600 K": 1e+21, "900 K": 1e+21}, "seebeck_coefficient_at_that_power_factor_microvolt_per_K": {"300 K": 185, "600 K": 215, "900 K": 237}, "gap_of_these_bands_eV": 4.94}, "structure": {"cell": {"a": 6.978, "b": 8.288, "c": 7.085, "beta": 115.76}, "sites": [["Sn", "4a", 0, 0, 0], ["S", "4e", 0, 0.3361, 0.25], ["O", "4e", 0, 0.9103, 0.25], ["O", "8f", 0.0891, 0.2345, 0.1355], ["O", "8f", 0.1696, 0.4394, 0.4004]], "relaxed_in": "r²SCAN", "starting_structure": "a calculated one from the Alexandria database"}, "ground_state": {"method": "r²SCAN", "program": "dft", "energy_above_hull_meV_per_atom": 24, "magnetic_order": "none"}, "notes_on_the_results": {"notes": ["The holes are so heavy that they may hop rather than move in bands, which the calculation assumes.", "The bands are r²SCAN's, corrected by a fit to HSE06's own levels at 41 k-points. Near the edges the fit misses a point that is left out of it by about 6 meV, on average.", "The bands have a gap of 4.94 eV, against a gap of 3.75 eV in r²SCAN with spin–orbit coupling.", "Within 0.3 eV of their top, the valence bands have maxima at the zone-boundary point k = (0.5, 0.5, 0) (one valley), at a point near k = (0.72, 0, 0) (2 valleys, 0.18 eV lower) and at the zone-boundary point k = (0, 0, 0.5) (one valley, 0.23 eV lower). Here k is in the reciprocal axes of the conventional cell. Valleys with a barrier of under 15 meV between them count as one.", "The values without an axis are for grains of all orientations side by side. In so low a symmetry the axes are the conductivity's principal ones, which are found anew at each doping and temperature. It can conduct under 5% as well along the third as it does at best, so the coefficient there is of little use.", "The highest power factor is sought among the dopings of 10¹⁷ to 10²¹ per cm³ that give the coefficient the carriers' own sign, and leave the Fermi level within 0.5 eV of the gap. At 300, 600 and 900 K it is still rising at one of those limits."]}, "run_times": {"this_property": ["r²SCAN+SOC single point with band energies, 5 runs (14 atoms, 63 k-points): from 9 s (bands at 4 k-points) to 19 s (bands at 76 k-points) on 16 vCPUs, summing to 75 s.", "Gaussian-process model of a hybrid's correction to the bands, 3 runs: 1 to 2 s each on 4 vCPUs (Intel Xeon), summing to 5 s.", "HSE06+SOC single point with band energies, 2 runs (14 atoms, 3×3×3 k-mesh, light settings): 50 s (bands at 18 k-points) and 54 s (bands at 13 k-points) on 16 vCPUs (AMD EPYC).", "BoltzTraP2, band interpolation and Boltzmann transport (14 atoms, 10 bands, 146 irreducible k-points): 6 s on 4 vCPUs (Intel Xeon).", "BoltzTraP2, band interpolation and search for valleys (14 atoms, 10 bands, 146 irreducible k-points): 3 s on 4 vCPUs (Intel Xeon).", "Together these used 49 vCPU-minutes."]}}